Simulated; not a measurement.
{"formula": "Ag2F3", "space_group": "C2/c", "property": "phonon spectrum", "method": {"name": "harmonic phonons by finite displacements in r²SCAN", "program": "The DFT code for the forces and phonopy 4.13 for the interpolation, with our own scripts for the force constants and sums", "known_error": "In our tests of r²SCAN on magnetic insulators, mostly with a U, the highest optical frequency at Γ, without any longitudinal shift, was typically 1% from the measured one and at worst 35% (17 crystals), and the entropy, which lacks the spins' part, up to 22% too low (4)."}, "notes": ["The force constants are from frozen waves at 6 distinct wavevectors, on a superlattice that is at least 11 Å across.", "The LO–TO splitting is from Born charges and ε∞ found by perturbation theory with PBEsol+U, on the crystal as relaxed in PBEsol+U, with a U of 5 eV on Ag, so the longitudinal modes and the highest frequency are less sure than the rest.", "The optical frequencies at Γ are without the shift of the longitudinal modes.", "The sums over the modes are given whether or not the crystal survives to each temperature, and leave out anharmonicity, thermal expansion and the spins' part.", "An instability between the calculated wavevectors could be missed, as could a weak one to a uniform strain.", "The Debye temperature is that of a Debye spectrum with the same mean frequency, and can lie far from the usual one, which rests on the sound waves.", "Wavevectors q are in the reciprocal axes of the conventional cell.", "The remaining notes are on the crystal's structure and ground state.", "r²SCAN can choose the wrong magnetic order, or give one to a crystal that really has none."], "caution": "Some of these results are doubtful; see the notes after them.", "structure": {"cell": {"a": 9.517, "b": 6.354, "c": 5.746, "beta": 122.72}, "sites": [["Ag", "4c", 0.25, 0.25, 0], ["Ag", "4e", 0, 0.2426, 0.25], ["F", "4e", 0, 0.8639, 0.25], ["F", "8f", 0.2059, 0.4059, 0.6471]], "relaxed_in": "r²SCAN", "starting_structure": "a calculated one from the Alexandria database"}, "values": {"has_imaginary_modes": false, "highest_frequency_cm-1": 480, "optical_frequencies_at_gamma_cm-1": [30, 46, 50, 50, 73, 87, 89, 99, 106, 116, 125, 134, 151, 155, 170, 195, 233, 234, 243, 258, 274, 281, 325, 372, 406, 420, 439], "highest_longitudinal_frequency_at_gamma_cm-1": 480, "frequencies_at_zone_boundary_cm-1": {"q = (1, 0, 1/2)": [18, 18, 42, 42, 54, 54, 79, 79, 98, 98, 103, 103, 127, 127, 149, 149, 157, 157, 223, 223, 235, 235, 255, 255, 335, 335, 391, 391, 428, 428], "q = (1, 0, 0)": [21, 38, 38, 42, 52, 58, 58, 76, 83, 95, 115, 116, 117, 122, 128, 144, 163, 171, 200, 231, 239, 240, 247, 294, 308, 324, 359, 415, 417, 435], "q = (0, 0, 1/2)": [23, 23, 29, 29, 40, 40, 52, 52, 85, 85, 107, 107, 128, 128, 131, 131, 165, 165, 207, 207, 241, 241, 267, 267, 331, 331, 393, 393, 434, 434], "q = (1/2, 1/2, 1/2)": [29, 34, 38, 44, 53, 56, 58, 68, 71, 74, 87, 98, 109, 130, 145, 158, 159, 186, 194, 230, 238, 249, 253, 279, 295, 340, 358, 412, 426, 438], "q = (1/2, 1/2, 0)": [29, 38, 43, 49, 62, 65, 73, 73, 82, 91, 102, 102, 123, 131, 132, 138, 150, 152, 224, 225, 237, 241, 252, 263, 331, 338, 390, 396, 422, 427]}, "dispersion_cm-1": {"(ζ, 0, 0)": {"ζ = 0": [0, 0, 0, 30, 46, 50, 57, 73, 87, 91, 99, 106, 125, 128, 134, 151, 155, 170, 195, 233, 234, 243, 274, 279, 281, 325, 372, 406, 420, 476], "ζ = 1/2*": [22, 28, 32, 49, 51, 63, 71, 73, 86, 86, 107, 112, 128, 132, 135, 136, 148, 165, 209, 221, 229, 244, 255, 277, 320, 335, 404, 407, 420, 423], "ζ = 1": [21, 38, 38, 42, 52, 58, 58, 76, 83, 95, 115, 116, 117, 122, 128, 144, 163, 171, 200, 231, 239, 240, 247, 294, 308, 324, 359, 415, 417, 435]}, "(0, ζ, 0)": {"ζ = 0": [0, 0, 0, 30, 46, 50, 56, 73, 87, 89, 100, 106, 115, 125, 142, 151, 155, 182, 195, 233, 234, 258, 262, 281, 287, 325, 372, 406, 439, 440], "ζ = 1/2*": [23, 33, 36, 47, 55, 66, 69, 78, 81, 91, 103, 106, 108, 125, 125, 143, 157, 174, 198, 235, 239, 247, 254, 286, 298, 343, 347, 413, 425, 436], "ζ = 1": [21, 38, 38, 42, 52, 58, 58, 76, 83, 95, 115, 116, 117, 122, 128, 144, 163, 171, 200, 231, 239, 240, 247, 294, 308, 324, 359, 415, 417, 435]}, "(0, 0, ζ)": {"ζ = 0": [0, 0, 0, 30, 46, 50, 54, 73, 87, 92, 99, 106, 118, 127, 134, 151, 155, 170, 195, 233, 234, 243, 274, 277, 281, 325, 372, 419, 420, 478], "ζ = 1/4*": [21, 23, 37, 43, 50, 57, 62, 65, 77, 78, 83, 103, 123, 129, 136, 143, 147, 177, 208, 213, 231, 250, 269, 272, 308, 331, 377, 411, 420, 463], "ζ = 1/2": [23, 23, 29, 29, 40, 40, 52, 52, 85, 85, 107, 107, 128, 128, 131, 131, 165, 165, 207, 207, 241, 241, 267, 267, 331, 331, 393, 393, 434, 434]}}, "density_of_states": {"bin_width_cm-1": 25, "percent_of_modes": [3, 12, 12, 9, 9, 9, 6, 2, 3, 10, 5, 2, 2, 4, 2, 1, 6, 4, 0, 0]}, "mean_frequency_cm-1": 178, "mean_frequency_by_element_cm-1": {"Ag": 109, "F": 224}, "debye_temperature_of_the_mean_frequency_K": 341, "widest_gap_cm-1": 8, "branch_groups": [{"branches": 18, "range_cm-1": [0, 186], "kinetic_energy_percent": {"Ag": 59, "F": 41}}, {"branches": 12, "range_cm-1": [194, 480], "kinetic_energy_percent": {"F": 89, "Ag": 11}}], "zero_point_energy_meV_per_atom": 33.1, "vibrational_free_energy_meV_per_atom": {"50 K": 32, "100 K": 26, "200 K": 2, "298 K": -31, "600 K": -177, "1000 K": -428}, "vibrational_entropy_J_per_K_mol_atoms": {"50 K": 7.1, "100 K": 15.7, "200 K": 28.4, "298 K": 37.2, "600 K": 53.9, "1000 K": 66.5}, "isochoric_heat_capacity_J_per_K_mol_atoms": {"50 K": 9.3, "100 K": 15.5, "200 K": 21.0, "298 K": 22.9, "600 K": 24.4, "1000 K": 24.7}, "isochoric_specific_heat_at_298_K_J_per_g_K": 0.42, "mean_on_site_force_constant_N_per_m": {"Ag": 131, "F": 73}, "rms_displacement_along_one_axis_at_298_K_Å": null, "rms_displacement_along_one_axis_at_0_K_Å": {"Ag": 0.05, "F": 0.082}, "rms_displacement_by_axis_at_298_K_Å": null}, "ground_state": {"method": "r²SCAN", "program": "dft", "energy_above_hull_meV_per_atom": 18, "magnetic_order": "antiferromagnetic", "kind_of_order_is_decided_in_this_method": false}, "notes_on_the_results": {"notes": ["The zone's boundary is listed only where a wave doubles the cell. The softest mode there has 63% of its kinetic energy on Ag and 37% on F. F moves furthest.", "In the interpolation, a few waves near zero frequency give 14% of the atoms' mass-weighted mean square displacement when warm. So the displacements at 298 K are unsettled and may be far off, and those at 0 K and the sums at 50 to 200 K are less sure than the rest.", "The forces are those of its calculated antiferromagnetic order at 0 K.", "The dispersion's lines are in the reciprocal axes of the conventional cell, and run from Γ up to the wave that doubles the primitive cell. A point with * is interpolated, which is least sure for the lowest branches, and can make a real mode imaginary. At ζ = 0 the longitudinal modes have their shift for that direction. Here the interpolation may well make the lowest modes too soft.", "The remaining notes are on the crystal's structure and ground state.", "The crystal's relaxation began in space group R-3 with 10 atoms in the primitive cell, and didn't keep that symmetry.", "The magnetic order is undecided, since the states that were compared may fill their orbitals differently.", "Against the structure on which the magnetic orders were first compared, the lowest one's relaxation strains the crystal by up to 4.7% and shifts atoms by up to 0.25 Å.", "Without a U, the gap in r²SCAN of a compound with moments on an open d shell can be several times too narrow."]}, "run_times": {"this_property": ["r²SCAN single point, 80 runs (spin-polarised): from 43 s (20 atoms, 192 k-points) to 3.0 min (40 atoms, 96 k-points) on 16 vCPUs (AMD EPYC), summing to 2.7 h.", "PBEsol+U single point, 4 runs (20 atoms, spin-polarised): from 10 s (24 k-points, light settings) to 18 s (36 k-points) on 4 vCPUs (AMD EPYC), summing to 61 s.", "PBEsol+U single point (20 atoms, 140 k-points, spin-polarised): 25 s on 16 vCPUs (AMD EPYC).", "PBEsol+U search for the lowest filling of the orbitals, 2 runs (20 atoms, 12 k-points, spin-polarised, light settings): 11 to 22 s each on 4 vCPUs (AMD EPYC).", "PBEsol+U relaxation (20 atoms, 36 k-points, spin-polarised, 17 steps): 58 s on 16 vCPUs (AMD EPYC).", "PBEsol+U single point with band energies, 3 runs (20 atoms, 140 k-points, spin-polarised): from 24 s (bands at 15 k-points) to 48 s (bands at 139 k-points) on 16 vCPUs (AMD EPYC), summing to 97 s.", "PBEsol+U DFPT permittivity and Born charges with their ground state (20 atoms, 72 k-points, further k-points of its own for the field's response, spin-polarised): 2.6 min on 16 vCPUs (AMD EPYC).", "phonopy, phonon spectrum and thermal properties from given force constants (10 atoms): 3 s on 4 vCPUs (Intel Xeon).", "phonopy, phonon density of states from given force constants (10 atoms): 2 s on 4 vCPUs (Intel Xeon).", "phonopy, phonon dispersion from given force constants (10 atoms): 1 s on 4 vCPUs (Intel Xeon).", "Together these used 45 vCPU-hours."]}}